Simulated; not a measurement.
{"title": "Ge dissolved in HfN", "series": ["Ge in conducting nitrides, between the sites", "Ge in conducting nitrides, on a metal's site", "Ge in conducting nitrides, on a non-metal's site", "Guests in HfN, between the sites", "Guests in HfN, on the Hf site", "Guests in HfN, on the N site"], "method": "Plane-wave PAW DFT in our DFT code, in a neutral periodic cell of the ideal crystal, of fixed size, at 0 K, with no zero-point energy or spin–orbit coupling. The learned potential PET-OMat-S 1.0 proposed starting structures, and gives none of the values. r²SCAN relaxed them with quicker settings: a 2×2×2 k-mesh, a smearing of 0.2 eV, coarser grids, larger cores for a host's late metals, and plane waves that fade out around 390 eV. r²SCAN's energies are single points at those structures, on a 6×6×6 mesh (interpolated from a coarser one) with that cutoff at 510 eV and a search for lower electronic and magnetic states, and are extrapolated from a smearing of 0.1 eV to none. PBEsol, RPBE and optB86b-vdW gave single points on the coarse mesh, with spin only where r²SCAN has moments and with those structures stretched to each one's own lattice, and take r²SCAN's correction for the mesh.", "definitions": "A solution energy is that of putting one guest atom in the crystal, and is positive where that costs energy. The guest comes from diamond-cubic Ge. A removed host atom goes to a reservoir at either of two limits. Each is where the host meets that pure element (hexagonal close-packed Hf; N₂ gas) or, if that comes first, where the other element's vacancies cost nothing. Each method has its own limits, which are named as in r²SCAN. These are outer bounds, which ignore antisites, the host's other compounds and any that the guest would form. A relaxation volume is by how much the defect would swell a free crystal, from the cell's pressure. The strain energy is roughly what that swelling would take off the solution energy, and hasn't been taken off. A route's highest saddle includes the making of any vacancy, and so is its activation energy in equilibrium, along its easiest direction. Routes and sites that aren't listed aren't compared, and may be lower.", "known_errors": "These solution energies haven't been checked against measurements. Interstitials' barriers in compounds haven't been checked against measurements. In compounds, activation energies were on average 51% off the measured ones, and 9 of 10 were too high. That misses our mark for the values. In tests, a final mesh 1.6 times as dense moved 9 solution energies by 0.03 eV on average (0.9% of their size, and 0.06 eV at most). Cells of twice the size moved 15 solution energies by 0.05 eV on average (1.4% of their size, and 0.19 eV at most). VASP in our DFT code's place moved 9 solution energies by 0.01 eV on average (0.3% of their size, and 0.03 eV at most).", "host": {"name": "HfN", "structure": "rock salt", "space_group": "Fm-3m (225)", "r²SCAN lattice constants, Å": [4.526, 4.526, 4.526], "r²SCAN bulk modulus, GPa": 282, "supercell": "128 sites, at least 12.8 Å from their images", "formation energy, eV per atom": {"r²SCAN": -1.88, "PBEsol": -1.88, "RPBE": -1.46, "optB86b-vdW": -1.88}, "r²SCAN mean Bader charges, e": {"Hf": 2.02, "N": -2.02}, "r²SCAN chemical potentials, in eV from the pure elements'": {"Hf-rich (where N vacancies cost nothing)": {"Hf": -0.43, "N": -3.33}, "N-rich (where Hf vacancies cost nothing)": {"Hf": -1.31, "N": -2.44}}}, "sites": {"on the Hf site": {"solution energy, eV": {"against pure Hf": {"r²SCAN": 5.53, "PBEsol": 5.19, "RPBE": 4.76, "optB86b-vdW": 5.09}, "Hf-rich (where N vacancies cost nothing)": {"r²SCAN": 5.1, "PBEsol": 4.85, "RPBE": 4.39, "optB86b-vdW": 4.77}, "N-rich (where Hf vacancies cost nothing)": {"r²SCAN": 4.21, "PBEsol": 2.95, "RPBE": 3.62, "optB86b-vdW": 3.11}}, "agreement": "r²SCAN, PBEsol, RPBE and optB86b-vdW put its value against pure Hf from 4.76 to 5.53 eV, a spread of 14% of r²SCAN's value.", "in r²SCAN": {"guest's nearest atoms' distances, Å": {"N": [2.29, 2.29, 2.3, 2.31, 2.32, 2.32]}, "guest's Bader charge, e": 1.08, "guest's Bader volume, Å³": 11.6, "guest's moment, μB": 0.0, "relaxation volume, Å³": 2.5, "those distances in the perfect crystal, Å": {"N": [2.26, 2.26, 2.26, 2.26, 2.26, 2.26]}, "guest's distance from the site, Å": 0.01, "largest move of a host atom, Å": 0.05, "strain energy of the fixed cell, eV": 0.0, "atoms around the guest (x y z from it, Å)": "N 0.01 0.01 2.29; N 0.00 -2.29 -0.01; N -2.30 0.01 -0.01; N 2.31 0.01 0.00; N 0.00 0.00 -2.32; N 0.01 2.32 0.00; Hf 0.01 -2.26 2.26; Hf -2.26 0.01 2.26; Hf -2.26 -2.26 -0.01; Hf 2.27 -2.25 -0.01; Hf -2.26 2.27 -0.01; Hf 2.27 0.01 2.26; Hf -2.26 0.01 -2.27; Hf 0.01 -2.26 -2.27; Hf 0.01 2.28 2.26; Hf 2.27 0.01 -2.27; Hf 0.01 2.27 -2.27; Hf 2.27 2.27 -0.01"}}, "on the N site": {"solution energy, eV": {"against pure N": {"r²SCAN": 6.34, "PBEsol": 6.35, "RPBE": 5.54, "optB86b-vdW": 6.34}, "Hf-rich (where N vacancies cost nothing)": {"r²SCAN": 3.01, "PBEsol": 2.95, "RPBE": 3.0, "optB86b-vdW": 2.9}, "N-rich (where Hf vacancies cost nothing)": {"r²SCAN": 3.9, "PBEsol": 4.85, "RPBE": 3.77, "optB86b-vdW": 4.55}}, "agreement": "r²SCAN, PBEsol, RPBE and optB86b-vdW put its value against pure N from 5.54 to 6.35 eV, a spread of 13% of r²SCAN's value.", "in r²SCAN": {"guest's nearest atoms' distances, Å": {"Hf": [2.43, 2.43, 2.43, 2.43, 2.43, 2.43]}, "guest's Bader charge, e": -1.82, "guest's Bader volume, Å³": 18.7, "guest's moment, μB": 0.0, "relaxation volume, Å³": 15.5, "those distances in the perfect crystal, Å": {"Hf": [2.26, 2.26, 2.26, 2.26, 2.26, 2.26]}, "guest's distance from the site, Å": 0.0, "largest move of a host atom, Å": 0.17, "strain energy of the fixed cell, eV": 0.14, "atoms around the guest (x y z from it, Å)": "Hf 2.43 0.00 0.00; Hf 0.00 2.43 0.00; Hf -2.43 0.00 0.00; Hf 0.00 -2.43 0.00; Hf 0.00 0.00 2.43; Hf 0.00 0.00 -2.43; N -2.29 0.00 -2.29; N 0.00 2.29 2.29; N 2.29 2.29 0.00; N 2.29 0.00 2.29; N 0.00 -2.29 -2.29; N -2.29 -2.29 0.00; N 0.00 2.29 -2.30; N 2.29 0.00 -2.30; N -2.29 0.00 2.30; N -2.30 2.30 0.00; N 0.00 -2.30 2.30; N 2.30 -2.30 0.00"}}, "added, as an interstitial": {"solution energy, eV": {"r²SCAN": 8.58, "PBEsol": 8.68, "RPBE": 8.19, "optB86b-vdW": 8.56}, "agreement": "r²SCAN, PBEsol, RPBE and optB86b-vdW put it from 8.19 to 8.68 eV, a spread of 6% of r²SCAN's value.", "in r²SCAN": {"form": "The guest is on a site of N, 0.11 Å from its centre. An atom of N lies off the sites, 1.84 Å from the guest.", "guest's nearest atoms' distances, Å": {"N": [1.84]}, "guest's Bader charge, e": -1.0, "guest's Bader volume, Å³": 16.3, "guest's moment, μB": 0.0, "relaxation volume, Å³": 24.9, "atoms around the guest (x y z from it, Å)": "N 1.06 1.06 -1.06; Hf 0.08 -2.41 -0.08; Hf -2.41 0.08 -0.08; Hf 0.08 0.08 2.41; Hf 0.03 2.51 -0.02; Hf 2.51 0.03 -0.02; Hf 0.02 0.02 -2.52; N -2.23 0.07 2.23; N 0.07 -2.23 2.23; N -2.23 -2.23 -0.07; N -2.22 2.38 -0.07; N 0.07 -2.23 -2.38; N -2.23 0.07 -2.38; N 2.38 -2.23 -0.07; N 0.07 2.38 2.23; N 2.38 0.07 2.23", "strain energy of the fixed cell, eV": 0.37}}}, "compared": {"Hf-rich (where N vacancies cost nothing)": {"lowest of these sites": {"r²SCAN": "N site", "PBEsol": "N site", "RPBE": "N site", "optB86b-vdW": "N site"}, "each route's highest saddle over the guest on its lowest site, or in a pair with a vacancy where that lies lower, eV": {"as an interstitial": {"r²SCAN": 9.16, "PBEsol": 9.28, "RPBE": 8.47, "optB86b-vdW": 9.13}, "by Hf vacancies": {"r²SCAN": 6.16, "PBEsol": 7.34, "RPBE": 5.32, "optB86b-vdW": 7.05}, "by N vacancies": {"r²SCAN": 3.59, "PBEsol": 3.69, "RPBE": 3.41, "optB86b-vdW": 3.62}}, "such a pair's depth under the lowest site, with its vacancy paid for and with no clusters, eV": {"on N sites": {"r²SCAN": 0.21, "PBEsol": 0.2, "RPBE": 0.19, "optB86b-vdW": 0.21}}, "lowest of these routes": {"r²SCAN": "by N vacancies", "PBEsol": "by N vacancies", "RPBE": "by N vacancies", "optB86b-vdW": "by N vacancies"}}, "N-rich (where Hf vacancies cost nothing)": {"lowest of these sites": {"r²SCAN": "N site", "PBEsol": "Hf site", "RPBE": "Hf site", "optB86b-vdW": "Hf site"}, "each route's highest saddle over the guest on its lowest site, or in a pair with a vacancy where that lies lower, eV": {"as an interstitial": {"r²SCAN": 8.07, "PBEsol": 9.16, "RPBE": 7.73, "optB86b-vdW": 8.77}, "by Hf vacancies": {"r²SCAN": 3.3, "PBEsol": 3.42, "RPBE": 3.05, "optB86b-vdW": 3.38}, "by N vacancies": {"r²SCAN": 4.26, "PBEsol": 7.36, "RPBE": 4.2, "optB86b-vdW": 6.58}}, "such a pair's depth under the lowest site, with its vacancy paid for and with no clusters, eV": {"on Hf sites": {"r²SCAN": -0.21, "PBEsol": 0.08, "RPBE": 0.06, "optB86b-vdW": 0.07}}, "lowest of these routes": {"r²SCAN": "by Hf vacancies", "PBEsol": "by Hf vacancies", "RPBE": "by Hf vacancies", "optB86b-vdW": "by Hf vacancies"}}}, "run_times": ["r²SCAN relaxation of the perfect supercell, in our DFT code (128 atoms): 129 s on 16 vCPUs (AMD EPYC).", "r²SCAN single points at the full cutoff, on the fine mesh with a search for lower electronic states, and on the coarse mesh, in our DFT code, 4 runs (128 to 129 atoms): 49 to 59 s each on one H100.", "single points in PBEsol, RPBE, optB86b-vdW, in our DFT code, 4 runs (128 to 129 atoms): 206 to 1,769 s each on 8 vCPUs (AMD EPYC, Intel Xeon).", "relaxations of a reference crystal or molecule in each functional, in our DFT code, 8 runs (2 to 8 atoms): 8 to 22 s each on 8 vCPUs (AMD EPYC).", "a search for single sites' forms with the learned potential PET-OMat-S 1.0, which only proposes structures, 2 runs (128 atoms): 97 to 116 s each on 4 vCPUs (AMD EPYC).", "r²SCAN relaxations of one site, in our DFT code, 2 runs (128 atoms): 127 to 220 s each on 8 vCPUs (AMD EPYC, Intel Xeon).", "r²SCAN single points at the full cutoff, on the fine mesh with a search for lower electronic states, and on the coarse mesh, in our DFT code (128 atoms): 1,325 s on 32 vCPUs (Intel Xeon).", "a search for forms and paths with the learned potential PET-OMat-S 1.0, which only proposes structures (129 atoms): 1,893 s on 8 vCPUs (AMD EPYC).", "a stretch of the search for the lowest path, which is many r²SCAN relaxations and elastic bands, in our DFT code, 5 runs (129 atoms): 1,938 to 5,895 s each on 16 vCPUs (AMD EPYC, Intel Xeon).", "a search for forms and paths with the learned potential PET-MAD-S 1.6, which only proposes structures (129 atoms): 5,313 s on 8 vCPUs (AMD EPYC)."]}